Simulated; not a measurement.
{"formula": "ErS2", "space_group": "P4/nmm", "property": "optical response and colour of a metal", "method": {"name": "r²SCAN", "program": "our DFT code", "known_error": "In our tests on 21 metals, its reflectance near 633 nm missed the measured one by 4 percentage points in the median, but by 19 to 28 in copper, TiN and AuAl₂, and in an earlier test by 38 in VN."}, "notes": ["The spectrum is that of independent particles, without local fields or spin–orbit coupling. The free electrons' damping isn't calculated, but taken as 0.1 eV. The transitions between bands are smeared by 0.1 eV, and their lifetimes, which would smooth peaks and dips, are left out.", "The 4f electrons of Er are held in the core, so every transition from or to them is missing.", "The lowest plasmon is taken as the first energy at which ε₁ rises through zero with an ε₂ under 2, or under 5 if that zero is sharp. The strongest peak of energy loss can lie far higher.", "The remaining notes are on the crystal's structure and ground state.", "A real form can lie above another if it is made at high pressure or temperature. DFT can also misrank two forms, as r²SCAN puts rutile above anatase, and hcp Co above bcc.", "Er is calculated as trivalent, with its 4f electrons held in the core, so their moment and levels are left out. Its PAW file is pslibrary's, regenerated with an added f projector that was set by agreement with VASP."], "caution": "The crystal's structure or ground state is in some doubt; see the notes after the results.", "values": {"unscreened_plasma_energy_of_free_electrons_eV": 5.57, "least_unscreened_plasma_energy_over_polarisations_eV": 0.18, "polarisation_of_plasmon_and_onset": "across c", "lowest_plasmon_eV": 2.59, "interband_onset_eV": null, "width_of_clear_window_above_plasmon_eV": 0.0, "reflectance_percent": {"450 nm": 14, "550 nm": 47, "633 nm": 62, "650 nm": 63}, "permittivity_at_633_nm": {"ε1": -0.8, "ε2": 1.3}, "dip_in_reflectance": {"wavelength_nm": 430, "reflectance_percent": 13}, "interband_ε2": {"0.5 eV": 5.6, "0.75 eV": 1.5, "1 eV": 0.75, "1.25 eV": 0.71, "1.5 eV": 0.81, "2 eV": 0.9, "3 eV": 1.2, "5 eV": 8.0}, "plasmonic_quality_−ε1/ε2_at_633_nm": 0.62, "colour_CIELAB": {"L*": 74, "a*": 5, "b*": 45, "C*": 46}, "sunlight_absorbed_by_an_opaque_piece_percent": 44, "daylight_through_a_10_nm_film_percent": 69, "width_of_hyperbolic_range_eV": 2.03, "absorption_of_a_small_sphere_in_water_um2_per_um3": {"400 to 700 nm": 32, "700 to 1350 nm": 2.1}, "mean_interband_ε2_from_800_to_2500_nm": 1.3}, "structure": {"origin_choice": 2, "cell": {"a": 3.825, "c": 7.849}, "sites": [["Er", "2c", 0.25, 0.25, 0.2733], ["S", "2a", 0.75, 0.25, 0], ["S", "2c", 0.25, 0.25, 0.6317]], "relaxed_in": "r²SCAN", "starting_structure": "a calculated one from the Materials Project"}, "ground_state": {"method": "r²SCAN", "program": "our DFT code", "energy_above_hull_meV_per_atom": 94, "magnetic_order_without_4f_moments": "none"}, "notes_on_the_results": {"notes": ["A reflectance is a flat surface's at normal incidence, and the colour is that of its mirror reflection in daylight. They and ε are means over polarisations. The film is free-standing, and the sunlight is AM1.5G. The sphere is far smaller than the wavelength, and a value for a range is a mean over photon energy. The dip is the lowest clear local minimum from 390 to 750 nm, and its place is only rough.", "The crystal is so anisotropic that the film is calculated from the whole tensor of ε, and not from its mean. The film's value is the daylight that passes through flat grains which are much wider than the wavelength, averaged over all their orientations, for unpolarised light that falls face on. A single crystal 10 nm thick would pass 56 to 81%, depending on its orientation. A film whose grains are far smaller than its thickness would pass 67%, by Bruggeman's effective medium. We haven't tested either model of the grains against a measured film, and grains of a size between them can give a value outside both.", "The free electrons' plasma energy is 5.57 eV (6.8 across c and 0.2 along c). The plasmon is given for light polarised across c, where the crystal conducts best. With the transitions between bands, the lowest plasmon lies at 2.59 eV, where that polarisation's ε₁ rises through zero and ε₂, with the free electrons' part, is 1.6. By axis, the lowest plasmons are: 2.59 eV across c and none under 8 eV (a zero at 6.43 eV is too damped) along c.", "Up to 8 eV, the mean ε₂ of the transitions between bands has a local peak of 12 at 6.0 eV. For light polarised across c, the ε₂ of the transitions between bands is already over 1 at 0.3 eV, the lowest energy that is looked at, so no onset is given. But it falls under 1 higher up. Counting only energies below 5 eV, it stays there longest from 1.06 eV, and that stretch ends at 1.44 eV. It is over 1 at the plasmon, so no clear window, in which it would stay under 1, opens there.", "At 633 nm, by axis, ε is −5.5 + 1.7i across c and 8.6 + 0.43i along c. Depending on the polarisation, it reflects 81% across c and 24% along c, a contrast of 56 points by the unrounded values.", "Between 0.5 and 5 eV, a small sphere of it in water absorbs with its most prominent peak at 2.13 eV, where its cross-section for each volume is 95 μm² per μm³ and ε is −3.5 + 1.6i for the polarisation that absorbs most. The sphere's plasmon needs ε₁ near −3.5 and a small ε₂.", "From 0.3 eV, the lowest energy that is looked at, to 2.33 eV the crystal is hyperbolic: ε₁ is negative for one polarisation and positive for another, and in both larger in size than ε₂. The loss matters least at 1.12 eV, where ε is −32 + 4.2i across c and 8.1 + 0.19i along c. Its upper end is set by the negative ε₁, and just beyond it ε is −1.5 + 1.6i across c.", "The remaining notes are on the crystal's structure and ground state.", "Another structure of this formula, one from OQMD in space group C2/m, lies 86 meV per atom below the crystal."]}, "run_times": {"this_property": ["Our DFT code, r²SCAN single point with independent-particle optics (6 atoms, 512 k-points, 68 bands, k·p interpolation between the k-points): 41 s on 4 vCPUs (AMD EPYC)."]}}